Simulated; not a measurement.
{"formula": "Tl2Ni2O5", "space_group": "P4/mmm", "property": "plasma frequency and Fermi velocity", "method": {"name": "r²SCAN+U (U = 2.4 eV on Ni)", "program": "The DFT code and BoltzTraP2 26.3.1", "known_error": "In our tests on 28 metals, its plasma frequencies missed the measured ones by 13% in the median and were mostly too high, most of all in the magnets Fe and FeSn, at 1.7 and 2.6 times the measured."}, "notes": ["BoltzTraP2 interpolated the bands from 1105 irreducible k-points. The sums over the Fermi surface are at 300 K, without spin–orbit coupling. The plasma frequency is Drude's, unscreened. All electrons are taken to have one mean free path λ, which isn't calculated. Correlations that make electrons heavier are left out.", "These figures depend on the U, and this method can leave a real Mott insulator metallic.", "These are the figures of the magnetic order that is given, and can change much with that order.", "The remaining notes are on the crystal's structure and ground state.", "r²SCAN+U can choose the wrong magnetic order, or give one to a crystal that really has none."], "caution": "The crystal's structure or ground state is in some doubt; see the notes after the results.", "structure": {"cell": {"a": 3.777, "c": 7.635}, "sites": [["Tl", "1a", 0, 0, 0], ["Tl", "1b", 0, 0, 0.5], ["Ni", "2h", 0.5, 0.5, 0.2578], ["O", "1c", 0.5, 0.5, 0], ["O", "4i", 0, 0.5, 0.3095]], "relaxed_in": "r²SCAN+U (U = 2.4 eV on Ni)", "starting_structure": "a calculated one from the Open Quantum Materials Database"}, "values": {"plasma_frequency_eV": 3.73, "rms_fermi_velocity_1e5_m_per_s": 4.81, "resistivity_times_mean_free_path_1e-16_ohm_m2": 17.9, "lowest_plasma_frequency_eV": 0.98, "highest_plasma_frequency_eV": 4.51, "resistivity_times_mean_free_path_along_best_axis_1e-16_ohm_m2": 12.3, "resistivity_times_mean_free_path_along_worst_axis_1e-16_ohm_m2": 193}, "ground_state": {"method": "r²SCAN+U", "program": "dft", "energy_above_hull_meV_per_atom": 255, "magnetic_order": "antiferromagnetic"}, "notes_on_the_results": {"notes": ["The plasma frequency is 4.51 eV in the ab plane and 0.98 along c, with a root mean square of 3.73. On their own k-mesh, these sums have 0.28 states per eV and atom at the Fermi level.", "The resistivity times λ is 12.3 × 10⁻¹⁶ Ω m² in the ab plane and 193 along c, with a harmonic mean of 17.9.", "The remaining notes are on the crystal's structure and ground state.", "The crystal comes out as a metal with its U, which suits insulators: a U favours moments, and an order of charges or orbitals that would open a gap can be missed."]}, "run_times": {"this_property": ["r²SCAN+U single point with band energies, 8 runs (9 atoms, 784 k-points, spin-polarised): from 20 s (bands at 75 k-points) to 43 s (bands at 320 k-points) on 16 vCPUs (Intel Xeon), summing to 4.4 min.", "BoltzTraP2, band interpolation and Boltzmann transport, 4 runs (9 atoms, 4 bands): from 5 s (75 irreducible k-points) to 11 s (1,105 irreducible k-points) on 4 vCPUs (AMD EPYC), summing to 27 s.", "Together these used 73 vCPU-minutes."]}}